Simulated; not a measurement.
{"series": "Guests on Sb's site in Sb2Se3 (Pnma)", "what_changes": "the guest", "about": "These values are gathered from the members' own records, and the series may have further members that aren't given here. A pair of members is compared in the methods that have both. The methods disagree on it if two put it in opposite orders, each by more than any stated margin, and it's otherwise too close to tell if one is within that margin. Signs are counted likewise. A percentage is null where the mean size is within the margin. Agreement between methods doesn't show that they're right.", "quantities": [{"quantity": "the donor level, at which it stops being positive, in eV below the conduction-band bottom", "methods_and_checks": ["Each member is one guest atom in a supercell at one k-point, corrected for the cell's size, and usually by a larger cell in r²SCAN, which in narrow gaps has four. With VASP its structures were searched for in PBEsol and relaxed in r²SCAN, with rVV10 where that is named. The hybrids HSE06 and DD-RSH-CAM, in our DFT code, start mainly from those and from each other's, and r²SCAN's levels are set against HSE06's band edges, so the three aren't independent. Spin–orbit coupling is left out. Where an element has several sites, members may be on different ones. A value that isn't settled is left out, and the members' own records have further doubts. On 104 measured levels r²SCAN was 14% of the gap off on average, which passed our mark. It missed on 3d metals on a site and in Ge. On 105 measured levels HSE06 was 13% of the gap off on average, which passed our mark. It missed on 3d metals on a site, on interstitials and in Ge. On 98 measured levels DD-RSH-CAM was 16% of the gap off on average, which passed our mark. It missed on 3d metals on a site, on interstitials, in Ge, on single acceptors, on interstitial hydrogen and on 3d metals. The tests of the method as it's run here weren't blind: the calculation, and our rules for which values count, were refined after results on those cases had been seen, though nothing was fitted to them. In earlier blind tests against measurement, all three passed our mark on hydrogen and missed it on single donors, and r²SCAN passed it on 3d metals and missed it on single acceptors. A level in the gap is never negative, so the tally of signs says nothing here."], "members": [{"member": "Li", "note": "None is counted, though there may be one, in each method."}, {"member": "Be", "note": "It is (+1/−1) in each method.", "r²SCAN+rVV10": 0.94, "HSE06": 0.86, "DD-RSH-CAM": 0.85}, {"member": "B", "note": "None is counted, though there may be one, in each method."}, {"member": "C", "r²SCAN+rVV10": 0.45, "HSE06": 0.44, "DD-RSH-CAM": 0.42}, {"member": "Na", "note": "None is counted, though there may be one, in each method."}, {"member": "Mg", "note": "It is (+1/−1) in each method.", "r²SCAN+rVV10": 1.09, "HSE06": 1.05, "DD-RSH-CAM": 1.01}, {"member": "Al", "note": "None is counted, though there may be one, in each method."}, {"member": "Si", "note": "It is (+1/−1) in each method.", "r²SCAN+rVV10": 0.43, "HSE06": 0.39, "DD-RSH-CAM": 0.38}, {"member": "P", "note": "It is (+2/0) in each method.", "r²SCAN+rVV10": 1.19, "HSE06": 1.13, "DD-RSH-CAM": 1.11}, {"member": "K", "note": "None is counted, though there may be one, in each method."}, {"member": "Ca", "note": "It is (+1/−1) in each method.", "r²SCAN+rVV10": 1.1, "HSE06": 1.05, "DD-RSH-CAM": 1.02}, {"member": "Sc", "note": "It is (+2/0) in each method.", "r²SCAN+rVV10": 1.22, "HSE06": 1.17, "DD-RSH-CAM": 1.14}, {"member": "Ti", "r²SCAN+rVV10": 0.25, "HSE06": 0.56, "DD-RSH-CAM": 0.74}, {"member": "V", "note": "None was found in DD-RSH-CAM.", "r²SCAN+rVV10": 0.83, "HSE06": 1.16}, {"member": "Mn", "note": "None was found in HSE06. None is counted, though there may be one, in DD-RSH-CAM.", "r²SCAN+rVV10": 1.21}, {"member": "Fe", "note": "None was found in HSE06. It isn't settled in DD-RSH-CAM.", "r²SCAN+rVV10": 1.29}, {"member": "Co", "note": "None is counted, though there may be one, in HSE06. It isn't settled in DD-RSH-CAM.", "r²SCAN+rVV10": 1.28}, {"member": "Ni", "note": "It is (+1/−1) in r²SCAN+rVV10. It isn't settled in HSE06 and DD-RSH-CAM.", "r²SCAN+rVV10": 1.11}, {"member": "Zn", "note": "It is (+1/−1) in each method.", "r²SCAN+rVV10": 1.06, "HSE06": 1.0, "DD-RSH-CAM": 1.01}, {"member": "Ga", "note": "None is counted, though there may be one, in each method."}, {"member": "Ge", "note": "It is (+3/−1) in each method.", "r²SCAN+rVV10": 0.99, "HSE06": 0.94, "DD-RSH-CAM": 0.91}, {"member": "As", "note": "It is (+2/0) in r²SCAN+rVV10 and DD-RSH-CAM. It isn't settled in HSE06.", "r²SCAN+rVV10": 1.33, "DD-RSH-CAM": 1.27}, {"member": "Sr", "note": "It is (+1/−1) in each method.", "r²SCAN+rVV10": 1.12, "HSE06": 1.07, "DD-RSH-CAM": 1.04}, {"member": "Y", "note": "It is (+2/0) in each method.", "r²SCAN+rVV10": 1.14, "HSE06": 1.11, "DD-RSH-CAM": 1.07}, {"member": "Zr", "note": "It is (+1/−1) in each method.", "r²SCAN+rVV10": 0.3, "HSE06": 0.29, "DD-RSH-CAM": 0.26}, {"member": "Pd", "r²SCAN+rVV10": 1.09, "HSE06": 1.24, "DD-RSH-CAM": 1.24}, {"member": "Ag", "note": "It was also given starting structures that our other runs suggested, which other members may have lacked.", "r²SCAN+rVV10": 1.21, "HSE06": 1.28, "DD-RSH-CAM": 1.28}, {"member": "Cd", "note": "It is (+1/−1) in each method.", "r²SCAN+rVV10": 1.1, "HSE06": 1.08, "DD-RSH-CAM": 1.05}, {"member": "In", "note": "None is counted, though there may be one, in each method."}, {"member": "Sn", "note": "It is (+1/−1) in HSE06 and DD-RSH-CAM. It isn't settled in r²SCAN+rVV10.", "HSE06": 0.94, "DD-RSH-CAM": 0.9}, {"member": "Ba", "note": "It is (+1/−1) in each method.", "r²SCAN+rVV10": 1.14, "HSE06": 1.08, "DD-RSH-CAM": 1.05}, {"member": "Ce", "note": "It isn't settled in HSE06 and DD-RSH-CAM.", "r²SCAN+rVV10": 1.0}, {"member": "Gd", "note": "It is (+2/0) in each method. Its 4f electrons are held in the core.", "r²SCAN+rVV10": 1.14, "HSE06": 1.11, "DD-RSH-CAM": 1.07}, {"member": "Er", "note": "It is (+2/0) in each method. Its 4f electrons are held in the core.", "r²SCAN+rVV10": 1.14, "HSE06": 1.11, "DD-RSH-CAM": 1.08}, {"member": "Hf", "note": "It is (+1/−1) in each method. HSE06 isn't given the part of the larger supercell's change that it has already gained.", "r²SCAN+rVV10": 0.21, "HSE06": 0.2, "DD-RSH-CAM": 0.16}, {"member": "Pt", "note": "It is (+1/−1) in r²SCAN+rVV10. It is (+3/−1) in HSE06 and DD-RSH-CAM.", "r²SCAN+rVV10": 1.0, "HSE06": 1.1, "DD-RSH-CAM": 1.07}, {"member": "Au", "note": "It is (+4/0) in each method.", "r²SCAN+rVV10": 1.26, "HSE06": 1.21, "DD-RSH-CAM": 1.18}, {"member": "Pb", "note": "It is (+1/−1) in each method.", "r²SCAN+rVV10": 1.17, "HSE06": 1.13, "DD-RSH-CAM": 1.1}, {"member": "Bi", "note": "It is (+2/0) in each method.", "r²SCAN+rVV10": 1.3, "HSE06": 1.28, "DD-RSH-CAM": 1.24}], "agreement": {"margin": 0.05, "all methods": {"on_each_member's_sign": {"agree": 27, "disagree": 0}, "on_each_pair's_order": {"agree": 240, "disagree": 17, "too_close_to_tell": 91}}, "HSE06 against r²SCAN+rVV10": {"on_each_member's_sign": {"agree": 25, "disagree": 0}, "on_each_pair's_order": {"agree": 199, "disagree": 15, "too_close_to_tell": 86}, "mean_difference": 0.0068, "mean_absolute_difference_as_percent_of_the_mean_size": 7.3, "mean_absolute_difference_in_changes_between_members_as_percent_of_their_mean_size": 28.0}, "DD-RSH-CAM against r²SCAN+rVV10": {"on_each_member's_sign": {"agree": 25, "disagree": 0}, "on_each_pair's_order": {"agree": 211, "disagree": 8, "too_close_to_tell": 81}, "mean_difference": -0.0248, "mean_absolute_difference_as_percent_of_the_mean_size": 8.9, "mean_absolute_difference_in_changes_between_members_as_percent_of_their_mean_size": 26.3}}}, {"quantity": "the acceptor level, at which it turns negative, in eV above the valence-band top", "methods_and_checks": ["Each member is one guest atom in a supercell at one k-point, corrected for the cell's size, and usually by a larger cell in r²SCAN, which in narrow gaps has four. With VASP its structures were searched for in PBEsol and relaxed in r²SCAN, with rVV10 where that is named. The hybrids HSE06 and DD-RSH-CAM, in our DFT code, start mainly from those and from each other's, and r²SCAN's levels are set against HSE06's band edges, so the three aren't independent. Spin–orbit coupling is left out. Where an element has several sites, members may be on different ones. A value that isn't settled is left out, and the members' own records have further doubts. On 104 measured levels r²SCAN was 14% of the gap off on average, which passed our mark. It missed on 3d metals on a site and in Ge. On 105 measured levels HSE06 was 13% of the gap off on average, which passed our mark. It missed on 3d metals on a site, on interstitials and in Ge. On 98 measured levels DD-RSH-CAM was 16% of the gap off on average, which passed our mark. It missed on 3d metals on a site, on interstitials, in Ge, on single acceptors, on interstitial hydrogen and on 3d metals. The tests of the method as it's run here weren't blind: the calculation, and our rules for which values count, were refined after results on those cases had been seen, though nothing was fitted to them. In earlier blind tests against measurement, all three passed our mark on hydrogen and missed it on single donors, and r²SCAN passed it on 3d metals and missed it on single acceptors. A level in the gap is never negative, so the tally of signs says nothing here."], "members": [{"member": "Li", "note": "It is (0/−2) in each method.", "r²SCAN+rVV10": 0.37, "HSE06": 0.45, "DD-RSH-CAM": 0.4}, {"member": "Be", "note": "It is (+1/−1) in each method.", "r²SCAN+rVV10": 0.48, "HSE06": 0.58, "DD-RSH-CAM": 0.52}, {"member": "B", "note": "It is (0/−2) in each method.", "r²SCAN+rVV10": 1.24, "HSE06": 1.32, "DD-RSH-CAM": 1.28}, {"member": "C", "r²SCAN+rVV10": 1.27, "HSE06": 1.3, "DD-RSH-CAM": 1.26}, {"member": "Na", "note": "It is (0/−2) in each method.", "r²SCAN+rVV10": 0.38, "HSE06": 0.47, "DD-RSH-CAM": 0.42}, {"member": "Mg", "note": "It is (+1/−1) in each method.", "r²SCAN+rVV10": 0.32, "HSE06": 0.4, "DD-RSH-CAM": 0.36}, {"member": "Al", "note": "None is counted, though there may be one, in each method."}, {"member": "Si", "note": "It is (+1/−1) in each method.", "r²SCAN+rVV10": 0.98, "HSE06": 1.06, "DD-RSH-CAM": 0.99}, {"member": "P", "note": "It is (0/−2) in each method.", "r²SCAN+rVV10": 1.21, "HSE06": 1.32, "DD-RSH-CAM": 1.28}, {"member": "K", "note": "It is (0/−2) in each method.", "r²SCAN+rVV10": 0.36, "HSE06": 0.45, "DD-RSH-CAM": 0.41}, {"member": "Ca", "note": "It is (+1/−1) in each method.", "r²SCAN+rVV10": 0.32, "HSE06": 0.39, "DD-RSH-CAM": 0.35}, {"member": "Sc", "note": "None is counted, though there may be one, in each method."}, {"member": "V", "r²SCAN+rVV10": 0.83, "HSE06": 0.68, "DD-RSH-CAM": 0.44}, {"member": "Mn", "note": "It isn't settled in DD-RSH-CAM.", "r²SCAN+rVV10": 0.47, "HSE06": 0.17}, {"member": "Fe", "note": "It isn't settled in DD-RSH-CAM.", "r²SCAN+rVV10": 0.91, "HSE06": 0.47}, {"member": "Co", "note": "It isn't settled in DD-RSH-CAM.", "r²SCAN+rVV10": 0.6, "HSE06": 0.11}, {"member": "Ni", "note": "It is (+1/−1) in r²SCAN+rVV10. It isn't settled in HSE06 and DD-RSH-CAM.", "r²SCAN+rVV10": 0.3}, {"member": "Zn", "note": "It is (+1/−1) in each method.", "r²SCAN+rVV10": 0.35, "HSE06": 0.45, "DD-RSH-CAM": 0.36}, {"member": "Ga", "note": "It is (0/−2) in each method.", "r²SCAN+rVV10": 1.22, "HSE06": 1.27, "DD-RSH-CAM": 1.24}, {"member": "Ge", "note": "It is (+3/−1) in each method.", "r²SCAN+rVV10": 0.43, "HSE06": 0.5, "DD-RSH-CAM": 0.46}, {"member": "As", "note": "It is (0/−2) in r²SCAN+rVV10. None is counted, though there may be one, in DD-RSH-CAM. It isn't settled in HSE06.", "r²SCAN+rVV10": 1.36}, {"member": "Sr", "note": "It is (+1/−1) in each method.", "r²SCAN+rVV10": 0.29, "HSE06": 0.37, "DD-RSH-CAM": 0.33}, {"member": "Y", "note": "It is (0/−2) in each method.", "r²SCAN+rVV10": 1.29, "HSE06": 1.37, "DD-RSH-CAM": 1.32}, {"member": "Zr", "note": "It is (+1/−1) in each method.", "r²SCAN+rVV10": 1.11, "HSE06": 1.16, "DD-RSH-CAM": 1.11}, {"member": "Rh", "note": "It is (0/−4) in r²SCAN+rVV10.", "r²SCAN+rVV10": 1.16, "HSE06": 1.12, "DD-RSH-CAM": 0.98}, {"member": "Pd", "r²SCAN+rVV10": 0.7, "HSE06": 0.57, "DD-RSH-CAM": 0.5}, {"member": "Ag", "note": "It is (0/−2) in HSE06 and DD-RSH-CAM. It was also given starting structures that our other runs suggested, which other members may have lacked.", "r²SCAN+rVV10": 0.23, "HSE06": 0.4, "DD-RSH-CAM": 0.37}, {"member": "Cd", "note": "It is (+1/−1) in each method.", "r²SCAN+rVV10": 0.31, "HSE06": 0.36, "DD-RSH-CAM": 0.33}, {"member": "In", "note": "It is (0/−2) in HSE06 and DD-RSH-CAM. None is counted, though there may be one, in r²SCAN+rVV10.", "HSE06": 1.24, "DD-RSH-CAM": 1.19}, {"member": "Sn", "note": "It is (+1/−1) in HSE06 and DD-RSH-CAM. It isn't settled in r²SCAN+rVV10.", "HSE06": 0.5, "DD-RSH-CAM": 0.47}, {"member": "Ba", "note": "It is (+1/−1) in each method.", "r²SCAN+rVV10": 0.28, "HSE06": 0.36, "DD-RSH-CAM": 0.32}, {"member": "Ce", "note": "It is (0/−2) in r²SCAN+rVV10. It isn't settled in HSE06 and DD-RSH-CAM.", "r²SCAN+rVV10": 1.32}, {"member": "Gd", "note": "It is (0/−2) in each method. Its 4f electrons are held in the core.", "r²SCAN+rVV10": 1.3, "HSE06": 1.38, "DD-RSH-CAM": 1.34}, {"member": "Er", "note": "It is (0/−2) in each method. Its 4f electrons are held in the core.", "r²SCAN+rVV10": 1.28, "HSE06": 1.37, "DD-RSH-CAM": 1.33}, {"member": "Hf", "note": "It is (+1/−1) in each method. HSE06 isn't given the part of the larger supercell's change that it has already gained.", "r²SCAN+rVV10": 1.2, "HSE06": 1.25, "DD-RSH-CAM": 1.21}, {"member": "Pt", "note": "It is (+1/−1) in r²SCAN+rVV10. It is (+3/−1) in HSE06 and DD-RSH-CAM.", "r²SCAN+rVV10": 0.41, "HSE06": 0.34, "DD-RSH-CAM": 0.3}, {"member": "Au", "r²SCAN+rVV10": 0.65, "HSE06": 0.62, "DD-RSH-CAM": 0.5}, {"member": "Pb", "note": "It is (+1/−1) in each method.", "r²SCAN+rVV10": 0.25, "HSE06": 0.32, "DD-RSH-CAM": 0.28}, {"member": "Bi", "note": "None is counted, though there may be one, in each method."}], "agreement": {"margin": 0.05, "all methods": {"on_each_member's_sign": {"agree": 33, "disagree": 0}, "on_each_pair's_order": {"agree": 380, "disagree": 37, "too_close_to_tell": 105}}, "HSE06 against r²SCAN+rVV10": {"on_each_member's_sign": {"agree": 31, "disagree": 0}, "on_each_pair's_order": {"agree": 347, "disagree": 34, "too_close_to_tell": 84}, "mean_difference": 0.00581, "mean_absolute_difference_as_percent_of_the_mean_size": 15.7, "mean_absolute_difference_in_changes_between_members_as_percent_of_their_mean_size": 30.9}, "DD-RSH-CAM against r²SCAN+rVV10": {"on_each_member's_sign": {"agree": 28, "disagree": 0}, "on_each_pair's_order": {"agree": 288, "disagree": 6, "too_close_to_tell": 84}, "mean_difference": -0.00821, "mean_absolute_difference_as_percent_of_the_mean_size": 9.1, "mean_absolute_difference_in_changes_between_members_as_percent_of_their_mean_size": 20.2}}}, {"quantity": "formation energy from the elements at 0 K, with the Fermi level in mid-gap, in eV", "methods_and_checks": ["The guest comes from its element at 0 K, and any atom that it replaces returns to its own, so no compound limits their chemical potentials. The Fermi level is in the middle of HSE06's gap, and each method has its own lowest charge there. The elements have r²SCAN's structures and magnetic orders in each method, but for weak moments and moves worth under 0.05 eV, and any change that r²SCAN found in a larger supercell is added in each. Unless it's noted otherwise, the r²SCAN and rev-vdW-DF2 values are VASP's, shifted by our DFT code's difference from it on single points in r²SCAN. The HSE06 value comes from the same code and supercells as its levels, with no dispersion forces. The rev-vdW-DF2 value comes from single points in VASP on r²SCAN's structures and spins, at each charge within 0.5 eV of the lowest in r²SCAN. HSE06's and rev-vdW-DF2's formation energies haven't been checked against measurements."], "members": [{"member": "Li", "r²SCAN+rVV10": -1.32, "HSE06": -1.3, "rev-vdW-DF2": -1.08}, {"member": "Be", "r²SCAN+rVV10": -0.23, "HSE06": -0.33, "rev-vdW-DF2": -0.03}, {"member": "B", "r²SCAN+rVV10": 1.15, "HSE06": 1.04, "rev-vdW-DF2": 1.28}, {"member": "C", "r²SCAN+rVV10": 3.68, "HSE06": 3.59, "rev-vdW-DF2": 3.57}, {"member": "Na", "r²SCAN+rVV10": -1.41, "HSE06": -1.25, "rev-vdW-DF2": -1.06}, {"member": "Mg", "r²SCAN+rVV10": -1.78, "HSE06": -1.73, "rev-vdW-DF2": -1.52}, {"member": "Al", "r²SCAN+rVV10": -1.2, "HSE06": -1.35, "rev-vdW-DF2": -1.02}, {"member": "Si", "r²SCAN+rVV10": 0.36, "HSE06": 0.17, "rev-vdW-DF2": 0.47}, {"member": "P", "r²SCAN+rVV10": 0.82, "HSE06": 0.76, "rev-vdW-DF2": 0.78}, {"member": "K", "r²SCAN+rVV10": -1.58, "HSE06": -1.29, "rev-vdW-DF2": -1.25}, {"member": "Ca", "r²SCAN+rVV10": -3.71, "HSE06": -3.51, "rev-vdW-DF2": -3.29}, {"member": "Sc", "note": "HSE06's value rests on elemental Sc, and a hybrid is poorly suited to a metal with partly filled d bands.", "r²SCAN+rVV10": -3.6, "HSE06": -3.71, "rev-vdW-DF2": -3.12}, {"member": "Ti", "r²SCAN+rVV10": -2.3, "rev-vdW-DF2": -1.95}, {"member": "V", "note": "The charge in mid-gap is 0 in r²SCAN+rVV10, −1 in HSE06, +1 in rev-vdW-DF2. HSE06's value rests on elemental V, and a hybrid is poorly suited to a metal with partly filled d bands.", "r²SCAN+rVV10": -0.94, "HSE06": -1.77, "rev-vdW-DF2": -0.34}, {"member": "Mn", "note": "The charge in mid-gap is −1 in r²SCAN+rVV10, −1 in HSE06, 0 in rev-vdW-DF2. HSE06's value rests on elemental Mn, and a hybrid is poorly suited to a magnetic metal.", "r²SCAN+rVV10": -0.87, "HSE06": -1.67, "rev-vdW-DF2": 0.08}, {"member": "Fe", "note": "The charge in mid-gap is 0 in r²SCAN+rVV10, −1 in HSE06, 0 in rev-vdW-DF2. HSE06's value rests on elemental Fe, and a hybrid is poorly suited to a magnetic metal.", "r²SCAN+rVV10": 0.45, "HSE06": -0.36, "rev-vdW-DF2": 0.91}, {"member": "Co", "note": "The charge in mid-gap is −1 in r²SCAN+rVV10, −1 in HSE06, 0 in rev-vdW-DF2. HSE06's value rests on elemental Co, and a hybrid is poorly suited to a magnetic metal.", "r²SCAN+rVV10": 0.87, "HSE06": -0.31, "rev-vdW-DF2": 1.09}, {"member": "Ni", "r²SCAN+rVV10": 0.72, "rev-vdW-DF2": 0.78}, {"member": "Zn", "r²SCAN+rVV10": -0.26, "HSE06": -0.44, "rev-vdW-DF2": -0.08}, {"member": "Ga", "r²SCAN+rVV10": -0.29, "HSE06": -0.43, "rev-vdW-DF2": -0.09}, {"member": "Ge", "r²SCAN+rVV10": 0.35, "HSE06": 0.3, "rev-vdW-DF2": 0.17}, {"member": "As", "r²SCAN+rVV10": 0.49, "HSE06": 0.44, "rev-vdW-DF2": 0.39}, {"member": "Sr", "r²SCAN+rVV10": -3.88, "HSE06": -3.66, "rev-vdW-DF2": -3.42}, {"member": "Y", "note": "HSE06's value rests on elemental Y, and a hybrid is poorly suited to a metal with partly filled d bands.", "r²SCAN+rVV10": -4.51, "HSE06": -4.46, "rev-vdW-DF2": -3.96}, {"member": "Zr", "note": "HSE06's value rests on elemental Zr, and a hybrid is poorly suited to a metal with partly filled d bands.", "r²SCAN+rVV10": -3.1, "HSE06": -3.18, "rev-vdW-DF2": -2.67}, {"member": "Pd", "note": "The charge in mid-gap is −1 in r²SCAN+rVV10, −1 in HSE06, 0 in rev-vdW-DF2. HSE06's value rests on elemental Pd, and a hybrid is poorly suited to a metal with partly filled d bands.", "r²SCAN+rVV10": 0.83, "HSE06": 0.34, "rev-vdW-DF2": 0.96}, {"member": "Ag", "note": "It was also given starting structures that our other runs suggested, which other members may have lacked.", "r²SCAN+rVV10": 0.72, "HSE06": 0.55, "rev-vdW-DF2": 0.84}, {"member": "Cd", "r²SCAN+rVV10": -0.4, "HSE06": -0.42, "rev-vdW-DF2": -0.14}, {"member": "In", "r²SCAN+rVV10": -0.53, "HSE06": -0.47, "rev-vdW-DF2": -0.21}, {"member": "Sn", "r²SCAN+rVV10": -0.15, "HSE06": -0.11, "rev-vdW-DF2": -0.18}, {"member": "Ba", "r²SCAN+rVV10": -3.91, "HSE06": -3.66, "rev-vdW-DF2": -3.42}, {"member": "Ce", "note": "The charge in mid-gap is 0 in r²SCAN+rVV10, +1 in rev-vdW-DF2.", "r²SCAN+rVV10": -4.63, "rev-vdW-DF2": -3.85}, {"member": "Gd", "note": "The 4f electrons of Gd are held in the core, in the metal too, which may move all these values alike by some tenths of an eV. Its 4f electrons are held in the core.", "r²SCAN+rVV10": -4.51, "HSE06": -4.47, "rev-vdW-DF2": -3.91}, {"member": "Er", "note": "The 4f electrons of Er are held in the core, in the metal too, which may move all these values alike by some tenths of an eV. Its 4f electrons are held in the core.", "r²SCAN+rVV10": -4.33, "HSE06": -4.3, "rev-vdW-DF2": -3.77}, {"member": "Hf", "note": "HSE06's value rests on elemental Hf, and a hybrid is poorly suited to a metal with partly filled d bands. HSE06 isn't given the part of the larger supercell's change that it has already gained.", "r²SCAN+rVV10": -2.9, "HSE06": -3.05, "rev-vdW-DF2": -2.38}, {"member": "Pt", "note": "HSE06's value rests on elemental Pt, and a hybrid is poorly suited to a metal with partly filled d bands.", "r²SCAN+rVV10": 0.56, "HSE06": 0.12, "rev-vdW-DF2": 0.68}, {"member": "Au", "note": "The charge in mid-gap is −1 in r²SCAN+rVV10, −2 in HSE06, −1 in rev-vdW-DF2.", "r²SCAN+rVV10": 1.19, "HSE06": 1.06, "rev-vdW-DF2": 1.22}, {"member": "Pb", "r²SCAN+rVV10": -0.6, "HSE06": -0.48, "rev-vdW-DF2": -0.38}, {"member": "Bi", "r²SCAN+rVV10": -0.34, "HSE06": -0.27, "rev-vdW-DF2": -0.27}], "agreement": {"margin": 0.1, "all methods": {"on_each_member's_sign": {"agree": 33, "disagree": 2, "too_close_to_tell": 4}, "on_each_pair's_order": {"agree": 641, "disagree": 42, "too_close_to_tell": 58}}, "rev-vdW-DF2 against r²SCAN+rVV10": {"on_each_member's_sign": {"agree": 35, "disagree": 0, "too_close_to_tell": 4}, "on_each_pair's_order": {"agree": 684, "disagree": 12, "too_close_to_tell": 45}, "mean_difference": 0.28, "mean_absolute_difference_as_percent_of_the_mean_size": 18.1, "mean_absolute_difference_in_changes_between_members_as_percent_of_their_mean_size": 12.5}, "HSE06 against r²SCAN+rVV10": {"on_each_member's_sign": {"agree": 34, "disagree": 2}, "on_each_pair's_order": {"agree": 560, "disagree": 18, "too_close_to_tell": 52}, "mean_difference": -0.131, "mean_absolute_difference_as_percent_of_the_mean_size": 13.7, "mean_absolute_difference_in_changes_between_members_as_percent_of_their_mean_size": 15.0}}}, {"quantity": "its charge with the Fermi level in mid-gap", "methods_and_checks": ["Each member is one guest atom in a supercell at one k-point, corrected for the cell's size, and usually by a larger cell in r²SCAN, which in narrow gaps has four. With VASP its structures were searched for in PBEsol and relaxed in r²SCAN, with rVV10 where that is named. The hybrids HSE06 and DD-RSH-CAM, in our DFT code, start mainly from those and from each other's, and r²SCAN's levels are set against HSE06's band edges, so the three aren't independent. Spin–orbit coupling is left out. Where an element has several sites, members may be on different ones. A value that isn't settled is left out, and the members' own records have further doubts. On 104 measured levels r²SCAN was 14% of the gap off on average, which passed our mark. It missed on 3d metals on a site and in Ge. On 105 measured levels HSE06 was 13% of the gap off on average, which passed our mark. It missed on 3d metals on a site, on interstitials and in Ge. On 98 measured levels DD-RSH-CAM was 16% of the gap off on average, which passed our mark. It missed on 3d metals on a site, on interstitials, in Ge, on single acceptors, on interstitial hydrogen and on 3d metals. The tests of the method as it's run here weren't blind: the calculation, and our rules for which values count, were refined after results on those cases had been seen, though nothing was fitted to them. In earlier blind tests against measurement, all three passed our mark on hydrogen and missed it on single donors, and r²SCAN passed it on 3d metals and missed it on single acceptors. In the tallies, a charge of 0 or two equal charges count as too close to tell."], "members": [{"member": "Li", "r²SCAN+rVV10": -2.0, "HSE06": -2.0, "DD-RSH-CAM": -2.0}, {"member": "Be", "r²SCAN+rVV10": -1.0, "HSE06": -1.0, "DD-RSH-CAM": -1.0}, {"member": "B", "r²SCAN+rVV10": 0.0, "HSE06": 0.0, "DD-RSH-CAM": 0.0}, {"member": "C", "r²SCAN+rVV10": 1.0, "HSE06": 1.0, "DD-RSH-CAM": 1.0}, {"member": "Na", "r²SCAN+rVV10": -2.0, "HSE06": -2.0, "DD-RSH-CAM": -2.0}, {"member": "Mg", "r²SCAN+rVV10": -1.0, "HSE06": -1.0, "DD-RSH-CAM": -1.0}, {"member": "Al", "r²SCAN+rVV10": 0.0, "HSE06": 0.0, "DD-RSH-CAM": 0.0}, {"member": "Si", "r²SCAN+rVV10": 1.0, "HSE06": 1.0, "DD-RSH-CAM": 1.0}, {"member": "P", "r²SCAN+rVV10": 0.0, "HSE06": 0.0, "DD-RSH-CAM": 0.0}, {"member": "K", "r²SCAN+rVV10": -2.0, "HSE06": -2.0, "DD-RSH-CAM": -2.0}, {"member": "Ca", "r²SCAN+rVV10": -1.0, "HSE06": -1.0, "DD-RSH-CAM": -1.0}, {"member": "Sc", "r²SCAN+rVV10": 0.0, "HSE06": 0.0, "DD-RSH-CAM": 0.0}, {"member": "Ti", "r²SCAN+rVV10": 1.0}, {"member": "V", "r²SCAN+rVV10": 0.0, "HSE06": -1.0, "DD-RSH-CAM": -1.0}, {"member": "Mn", "r²SCAN+rVV10": -1.0, "HSE06": -1.0}, {"member": "Fe", "r²SCAN+rVV10": 0.0, "HSE06": -1.0}, {"member": "Co", "r²SCAN+rVV10": -1.0, "HSE06": -1.0}, {"member": "Ni", "r²SCAN+rVV10": -1.0}, {"member": "Zn", "r²SCAN+rVV10": -1.0, "HSE06": -1.0, "DD-RSH-CAM": -1.0}, {"member": "Ga", "r²SCAN+rVV10": 0.0, "HSE06": 0.0, "DD-RSH-CAM": 0.0}, {"member": "Ge", "r²SCAN+rVV10": -1.0, "HSE06": -1.0, "DD-RSH-CAM": -1.0}, {"member": "As", "r²SCAN+rVV10": 0.0, "HSE06": 0.0, "DD-RSH-CAM": 0.0}, {"member": "Sr", "r²SCAN+rVV10": -1.0, "HSE06": -1.0, "DD-RSH-CAM": -1.0}, {"member": "Y", "r²SCAN+rVV10": 0.0, "HSE06": 0.0, "DD-RSH-CAM": 0.0}, {"member": "Zr", "r²SCAN+rVV10": 1.0, "HSE06": 1.0, "DD-RSH-CAM": 1.0}, {"member": "Pd", "r²SCAN+rVV10": -1.0, "HSE06": -1.0, "DD-RSH-CAM": -1.0}, {"member": "Ag", "note": "It was also given starting structures that our other runs suggested, which other members may have lacked.", "r²SCAN+rVV10": -2.0, "HSE06": -2.0, "DD-RSH-CAM": -2.0}, {"member": "Cd", "r²SCAN+rVV10": -1.0, "HSE06": -1.0, "DD-RSH-CAM": -1.0}, {"member": "In", "r²SCAN+rVV10": 0.0, "HSE06": 0.0, "DD-RSH-CAM": 0.0}, {"member": "Sn", "r²SCAN+rVV10": -1.0, "HSE06": -1.0, "DD-RSH-CAM": -1.0}, {"member": "Ba", "r²SCAN+rVV10": -1.0, "HSE06": -1.0, "DD-RSH-CAM": -1.0}, {"member": "Ce", "r²SCAN+rVV10": 0.0}, {"member": "Gd", "note": "Its 4f electrons are held in the core.", "r²SCAN+rVV10": 0.0, "HSE06": 0.0, "DD-RSH-CAM": 0.0}, {"member": "Er", "note": "Its 4f electrons are held in the core.", "r²SCAN+rVV10": 0.0, "HSE06": 0.0, "DD-RSH-CAM": 0.0}, {"member": "Hf", "note": "HSE06 isn't given the part of the larger supercell's change that it has already gained.", "r²SCAN+rVV10": 1.0, "HSE06": 1.0, "DD-RSH-CAM": 1.0}, {"member": "Pt", "r²SCAN+rVV10": -1.0, "HSE06": -1.0, "DD-RSH-CAM": -1.0}, {"member": "Au", "r²SCAN+rVV10": -1.0, "HSE06": -2.0, "DD-RSH-CAM": -2.0}, {"member": "Pb", "r²SCAN+rVV10": -1.0, "HSE06": -1.0, "DD-RSH-CAM": -1.0}, {"member": "Bi", "r²SCAN+rVV10": 0.0, "HSE06": 0.0, "DD-RSH-CAM": 0.0}], "agreement": {"all methods": {"on_each_member's_sign": {"agree": 23, "disagree": 0, "too_close_to_tell": 13}, "on_each_pair's_order": {"agree": 403, "disagree": 0, "too_close_to_tell": 227}}, "HSE06 against r²SCAN+rVV10": {"on_each_member's_sign": {"agree": 23, "disagree": 0, "too_close_to_tell": 13}, "on_each_pair's_order": {"agree": 403, "disagree": 0, "too_close_to_tell": 227}, "mean_difference": -0.0833, "mean_absolute_difference_as_percent_of_the_mean_size": 11.1, "mean_absolute_difference_in_changes_between_members_as_percent_of_their_mean_size": 17.1}, "DD-RSH-CAM against r²SCAN+rVV10": {"on_each_member's_sign": {"agree": 21, "disagree": 0, "too_close_to_tell": 12}, "on_each_pair's_order": {"agree": 356, "disagree": 0, "too_close_to_tell": 172}, "mean_difference": -0.0606, "mean_absolute_difference_as_percent_of_the_mean_size": 8.0, "mean_absolute_difference_in_changes_between_members_as_percent_of_their_mean_size": 12.3}}}, {"quantity": "the distance from the guest to its nearest atom at that charge, in Å", "methods_and_checks": ["It is VASP's, in the first supercell, after a search in PBEsol, and wasn't checked against measurement. Each functional relaxes from the last one's structure, and stops once it's predicted to gain under 8 meV more (16 in r²SCAN, after its first step), so distances may be a few hundredths of an Å off its own minimum, or still the last one's."], "members": [{"member": "Li", "r²SCAN+rVV10": 2.61}, {"member": "Be", "r²SCAN+rVV10": 2.14}, {"member": "B", "r²SCAN+rVV10": 1.96}, {"member": "C", "r²SCAN+rVV10": 1.86}, {"member": "Na", "r²SCAN+rVV10": 2.89}, {"member": "Mg", "r²SCAN+rVV10": 2.64}, {"member": "Al", "r²SCAN+rVV10": 2.38}, {"member": "Si", "r²SCAN+rVV10": 2.26}, {"member": "P", "r²SCAN+rVV10": 2.31}, {"member": "K", "r²SCAN+rVV10": 3.1}, {"member": "Ca", "r²SCAN+rVV10": 2.92}, {"member": "Sc", "r²SCAN+rVV10": 2.55}, {"member": "Ti", "r²SCAN+rVV10": 2.34}, {"member": "V", "r²SCAN+rVV10": 2.39}, {"member": "Mn", "r²SCAN+rVV10": 2.52}, {"member": "Fe", "r²SCAN+rVV10": 2.35}, {"member": "Co", "r²SCAN+rVV10": 2.44}, {"member": "Ni", "r²SCAN+rVV10": 2.3}, {"member": "Zn", "r²SCAN+rVV10": 2.46}, {"member": "Ga", "r²SCAN+rVV10": 2.38}, {"member": "Ge", "r²SCAN+rVV10": 2.59}, {"member": "As", "r²SCAN+rVV10": 2.4}, {"member": "Sr", "r²SCAN+rVV10": 3.07}, {"member": "Y", "r²SCAN+rVV10": 2.88}, {"member": "Zr", "r²SCAN+rVV10": 2.75}, {"member": "Pd", "r²SCAN+rVV10": 2.5}, {"member": "Ag", "note": "It was also given starting structures that our other runs suggested, which other members may have lacked.", "r²SCAN+rVV10": 2.65}, {"member": "Cd", "r²SCAN+rVV10": 2.67}, {"member": "In", "r²SCAN+rVV10": 2.6}, {"member": "Sn", "r²SCAN+rVV10": 2.74}, {"member": "Ba", "r²SCAN+rVV10": 3.15}, {"member": "Ce", "r²SCAN+rVV10": 3.0}, {"member": "Gd", "note": "Its 4f electrons are held in the core.", "r²SCAN+rVV10": 2.9}, {"member": "Er", "note": "Its 4f electrons are held in the core.", "r²SCAN+rVV10": 2.84}, {"member": "Hf", "note": "HSE06 isn't given the part of the larger supercell's change that it has already gained.", "r²SCAN+rVV10": 2.63}, {"member": "Pt", "r²SCAN+rVV10": 2.43}, {"member": "Au", "r²SCAN+rVV10": 2.54}, {"member": "Pb", "r²SCAN+rVV10": 2.92}, {"member": "Bi", "r²SCAN+rVV10": 2.79}]}]}